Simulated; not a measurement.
{"formula": "CaCu8Zn4", "space_group": "I4/mmm", "property": "orbital make-up of the electronic states", "method": {"name": "r²SCAN, with Löwdin's projections of the states", "program": "our DFT code", "known_error": "In our tests on 61 crystals, our DFT code and VASP agreed within 0.05 eV on a centre and 1 point on a share nine times in ten, but another choice of orbitals often changes a share by 10 to 60% of itself, and typically moves a centre by 0.1 eV, or by 0.3 for an early metal's d and 0.7 for a metal's p."}, "notes": ["Our DFT code projects the states on free atoms' orbitals, made orthogonal by Löwdin's method, and our own script averages over energy, so counts and shares are approximate.", "A shell's centre is the mean energy of the middle 80% of its filled states, over all its element's atoms, and its marks are the means around their 10% and 90% points. Its count includes its share of the bonds, so a formally empty shell has one too.", "In our tests against measurement (in arXiv:1505.05245 and arXiv:2007.11150), r²SCAN put the d states of Zn and Cd 1.6 to 3.2 eV too high.", "Energies are from the Fermi level, and states are counted down to −12 eV, or −17 for Zn 3d. A shell may have gaps between its marks, so its centre is a mean and needn't be a level. Weight in a distant band can pull a mark far out, and the centre too.", "Densities of states are of both spins, and are converged to about 5%, except beside narrow peaks and in dips. Those at the Fermi level are averaged over about 0.1 eV, so beside a steep edge they take in its tail.", "The empty d shell of Ca is projected on for the shares, and not for the counts.", "The d shell of Ca is wide enough to take in part of the neighbours' states, so its weight at the Fermi level can be too high."], "caution": "Some of these results are doubtful; see the notes after them.", "values": {"filled_shells": {"Cu 3d": {"electrons_per_atom": 9.8, "centre_eV": -3.08, "lower_mark_eV": -4.2, "upper_mark_eV": -2.2}, "Zn 3d": {"electrons_per_atom": 10.0, "centre_eV": -7.72, "lower_mark_eV": -8.2, "upper_mark_eV": -7.1}}, "states_at_the_fermi_level_per_eV_per_atom": 0.34, "mean_states_per_eV_per_atom_in_ranges_from_the_fermi_level": {"−1.5 to 0 eV": 0.33, "−0.3 to 0 eV": 0.35, "0 to 0.3 eV": 0.31, "0 to 1.5 eV": 0.31}, "shares_at_the_fermi_level_percent": {"Cu 3d": 16, "Ca 3d": 10, "Zn 3d": 1, "the rest": 73}, "states_at_the_fermi_level_per_eV_per_atom_of_its_element": {"Ca 3d": 0.45, "Cu 3d": 0.089, "Zn 3d": 0.009}}, "structure": {"cell": {"a": 8.537, "c": 4.872}, "sites": [["Ca", "2a", 0, 0, 0], ["Cu", "8i", 0.3573, 0, 0], ["Cu", "8j", 0.2729, 0.5, 0], ["Zn", "8f", 0.25, 0.25, 0.25]], "relaxed_in": "r²SCAN", "starting_structure": "a calculated one from the Alexandria database"}, "ground_state": {"method": "r²SCAN", "program": "our DFT code", "energy_above_hull_meV_per_atom": 45, "magnetic_order": "none"}, "notes_on_the_results": {"notes": ["Within 1.5 eV of the Fermi level the density of states, per eV and atom and averaged over about 0.1 eV, is highest (0.42) at the lower end of that range. Within 1.5 eV of the Fermi level it is lowest (0.27) at −1.10 eV.", "The rest of the states lies in shells that aren't named, such as most elements' outer s, or in no orbital, as between the atoms. At the Fermi level it is so large that the named shells are a poor description. Most metals' empty p shells aren't projected on, so their neighbours' counts and shares take in part of that weight."]}, "run_times": {"this_property": ["Our DFT code, r²SCAN single point with density of states, 2 runs (13 atoms, 9×9×9 k-mesh, 16×16×16 k-mesh for the density of states): 29 s each on 16 vCPUs (AMD EPYC).", "Of these, the runs added for the analysis of the shells (methods run: r²SCAN) used 7.7 vCPU-minutes.", "Of these, the runs added for the analysis of the Fermi level (methods run: r²SCAN) used 7.7 vCPU-minutes.", "A calculation may also rest on runs that weren't added for it."]}}